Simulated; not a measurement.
{"formula": "Hf2Rh4Pt2B", "space_group": "I4/mmm", "property": "relaxed structure and formation energy", "method": {"name": "r²SCAN", "program": "dft", "known_error": "On alloys and other crystals with few anions or none in our tests, it missed measured formation enthalpies by 0.05 eV per atom and volumes by 1.5% on average. Its competing phases and elements may have used any of our builds. Put on one zero, their energies agreed within 0.13 meV per atom in nine of ten, but about one magnetic run in fifty ended in another state."}, "notes": ["A learned potential took the relaxation's first steps, and DFT finished it. No distortion of lower symmetry was looked for, except any that an order of spins or orbitals brings, so the crystal may be unstable against one.", "The values with spin–orbit coupling rest on a further run, with no atom moved. All the others leave it out.", "The hull is built from a list of measured and predicted phases of these elements, in the same method. Most of those were relaxed by a learned potential and then loosely by DFT, which in a few left the potential's cell as it was.", "In our tests the cohesive energies of 22 transition metals missed by 0.4 eV per atom on average, and a compound carries its elements' errors in proportion.", "The states at the Fermi level are averaged over about 0.1 eV.", "The formation energy is relative to hcp Hf, fcc Rh, fcc Pt and α-rhombohedral B.", "Our list of phases has no other structure of this formula, so none was compared."], "values": {"formation_energy_eV_per_atom": -0.983, "energy_above_hull_meV_per_atom": 0, "cohesive_energy_eV_per_atom": 6.77, "band_gap_eV": 0.0, "states_at_fermi_level_per_eV_per_atom": 0.55, "unenhanced_sommerfeld_coefficient_mJ_per_K2_per_mol_of_atoms": 1.29, "density_g_per_cm3": 14.87, "volume_Å3_per_atom": 14.51, "magnetic_order": "none", "formation_energy_with_spin_orbit_eV_per_atom": -0.975, "band_gap_with_spin_orbit_eV": 0.0, "states_at_fermi_level_with_spin_orbit_per_eV_per_atom": 0.54, "dimensions_of_bonding": 3, "is_polar": false, "nearest_neighbours_Å": {"Rh–B": 2.06, "Pt–B": 2.07, "Hf–Rh": 2.84}, "neighbours": {"Hf": "8 Rh at 2.84 Å and 4 Pt at 2.86 Å [cuboctahedron]", "Rh": "1 B at 2.06 Å, 4 Pt (2 at 2.76 and 2 at 2.92 Å), 4 Rh (2 at 2.81 and 2 at 2.92 Å) and 4 Hf at 2.84 Å", "Pt": "1 B at 2.07 Å, 8 Rh (4 at 2.76 and 4 at 2.92 Å) and 4 Hf at 2.86 Å", "B": "4 Rh at 2.06 Å and 2 Pt at 2.07 Å [BRh₄Pt₂ octahedron]"}, "shortest_distances_of_other_pairs_Å": {"Pt–Pt": 3.83, "Hf–Hf": 3.98}, "lowest_mixture_of_other_formulas": [{"formula": "Hf2Rh6B", "space_group": "Fm-3m", "share_of_atoms": 0.556, "formation_energy_eV_per_atom": -0.913, "structure_is_by_analogy": true}, {"formula": "Hf2RhPt5", "space_group": "Pbam", "share_of_atoms": 0.356, "formation_energy_eV_per_atom": -1.122, "structure_is_from": "Alexandria"}, {"formula": "RhB", "space_group": "P6_3/mmc", "share_of_atoms": 0.059, "formation_energy_eV_per_atom": -0.435, "structure_is_from": "the Materials Project"}, {"formula": "HfB2", "space_group": "P6/mmm", "share_of_atoms": 0.03, "formation_energy_eV_per_atom": -1.07, "structure_is_from": "the Materials Project"}], "energy_above_that_mixture_meV_per_atom": -19}, "structure": {"cell": {"a": 5.725, "c": 7.969}, "sites": [["Hf", "4d", 0, 0.5, 0.25], ["Rh", "8h", 0.2547, 0.2547, 0], ["Pt", "4e", 0, 0, 0.2598], ["B", "2a", 0, 0, 0]], "relaxed_in": "r²SCAN", "before_relaxation": {"source": "a calculated one from the Alexandria database", "space_group": "I4/mmm", "cell": {"a": 5.77, "c": 8.024}, "sites": [["Hf", "4d", 0, 0.5, 0.25], ["Rh", "8h", 0.2547, 0.2547, 0], ["Pt", "4e", 0, 0, 0.2598], ["B", "2a", 0, 0, 0]]}}, "notes_on_the_results": {"notes": ["The relaxed crystal is itself among the listed phases, one from Alexandria.", "No lower state came from starting with parallel or opposed spins."]}, "run_times": {"relaxation_and_ground_state": ["The learned potential PET-MAD, first guess at the structure, which DFT may not use (9 atoms): 14 s on 4 vCPUs (AMD EPYC).", "r²SCAN single point, 10 runs: from 10 s (9 atoms, 75 k-points, spin-polarised) to 32 s (18 atoms, 108 k-points, spin-polarised, light settings) on 4 vCPUs (AMD EPYC), summing to 3.2 min.", "r²SCAN single point (18 atoms, 108 k-points, spin-polarised, light settings): 10 s on 16 vCPUs (AMD EPYC).", "r²SCAN relaxation (9 atoms, 7×7×7 k-mesh, 4 steps): 21 s on 4 vCPUs (AMD EPYC).", "r²SCAN single point with band energies (9 atoms, 7×7×7 k-mesh, bands at 150 k-points): 28 s on 4 vCPUs (AMD EPYC).", "r²SCAN single point with density of states (9 atoms, 5×5×5 k-mesh, 10×10×10 k-mesh for the density of states): 15 s on 4 vCPUs (AMD EPYC).", "r²SCAN+SOC single point with density of states (9 atoms, 5×5×5 k-mesh, 10×10×10 k-mesh for the density of states): 20 s on 16 vCPUs (AMD EPYC).", "Together these used 26 vCPU-minutes."]}}